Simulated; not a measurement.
{"material": "amorphous Zr₆₂Ti₃₈ oxide", "family": "optical oxide films and glasses", "design": {"base": "Zr", "second": "Ti", "second_percent": 38, "third": null, "third_percent": 0, "fourth": null, "fourth_percent": 0}, "nominal_atomic_percent": {"O": 66.67, "Ti": 12.67, "Zr": 20.67}, "method": "One cell of this glass, which learned potentials quenched from the melt and DFT then relaxed. One cell's values scatter about the glass's. Springs kept the hot anions from pairing. So fast a quench leaves more disorder than a real glass has, and the composition may really crystallise or unmix. VASP then calculated the cells in r²SCAN+rVV10 at one k-point, without spin. A learned potential proposes how the ions follow a strain or a field, and directions in which it slides are pinned. That can leave one cell's modulus a fifth too high. The moduli are Voigt's averages, an upper bound. Neighbours are counted within 1.32 times the cation's usual distance to its three nearest anions, and their means are over the cations. The mean bond length averages each kind of bond's median. The formation energy is from the elements' crystals and molecules, with no correction. The electrons' responses are plain r²SCAN's. The spectrum is of independent electrons on a finer mesh, with the empty bands raised by HSE06's shift. Tauc's line is fitted where α is 30,000 to 200,000 per cm, and no gap is given where it ends well below the cells' lowest transitions. The index is at 633 nm, from ε∞ in a finite field, with that spectrum's dispersion.", "check_against_measurements": {"summary": "Against measurements on dense films and bulk glasses of oxides and oxynitrides, this method's mean error, and its root-mean-square error in a change, were: density 1% low and 5% (45 cases); Young's modulus 18% low and 21% (29 cases); index 1% high and 3% (34 cases); dielectric constant κ 3% low and 37% (76 cases); Tauc gap 13% low and 23% (31 cases, and 1 with no value). Over amorphous materials of all sorts, they were 1% high and 2% for 50 bond lengths, and 1% high and 13% for 53 coordination numbers. No formation energy or thermal conductivity was compared.", "properties": {"density": {"bar": "met", "least_change_taken_as_resolved": "12%"}, "Young's modulus": {"bar": "missed, with an error in a change of 21% (23% among films), against a bar of 11% and 64% for predicting no change", "least_change_taken_as_resolved": "26%"}, "refractive index": {"bar": "missed, with an error in a change of 4.1% among films, against a bar of 3.5% and 19% for predicting no change", "least_change_taken_as_resolved": "7%"}, "dielectric constant κ": {"bar": "missed, with an error in a change of 37% (45% among films), against a bar of 15% and 90% for predicting no change", "least_change_taken_as_resolved": "57%"}, "Tauc gap": {"bar": "missed, with an error in a change of 23%, against a bar of 9% and 39% for predicting no change", "least_change_taken_as_resolved": "26%"}, "mean bond length": {"bar": "missed, with an error in a change of 2.7% among films, against a bar of 2% and 22% for predicting no change", "least_change_taken_as_resolved": "4%"}, "mean coordination number": {"bar": "missed, with an error in a change of 13% (15% among films), against a bar of 10% and 69% for predicting no change", "least_change_taken_as_resolved": "17%"}}}, "known_limit": "In the comparison with measurements, five of nine films with much La or Zr had a calculated κ of 1.6 to 1.8 times the measured one, though two of LaLuO₃ had a third too little. So a rise in κ that comes from adding either may not be real.", "atoms_in_the_cell": {"O": 68, "Ti": 13, "Zr": 21}, "density_g_per_cm3": 5.047, "youngs_modulus_gpa": 153.066, "mean_coordination": 6.382, "mean_bond_length_angstrom": 2.079, "formation_energy_ev_per_atom": -3.526, "static_dielectric_constant": 25.312, "refractive_index": 2.299, "tauc_gap_ev": 4.268, "bulk_modulus_gpa": 126.129, "shear_modulus_gpa": 58.974, "electronic_dielectric_constant": 5.052, "hse06_gap_between_levels_at_gamma_ev": 4.315, "failures": [], "structure_from_the_learned_potential": {"cubic_cell_side_angstrom": 10.609, "positions_angstrom": {"O": [[9.621, 3.953, 0.215], [6.766, 0.886, 0.924], [9.713, 2.272, 8.995], [6.707, 4.993, 7.869], [4.834, 3.445, 4.219], [5.589, 1.252, 3.239], [0.822, 0.303, 8.616], [2.689, 1.601, 7.464], [10.555, 0.117, 3.876], [6.578, 5.459, 4.275], [4.053, 9.642, 7.822], [8.465, 3.549, 6.824], [9.23, 8.354, 3.902], [7.259, 3.37, 10.031], [3.992, 10.014, 2.791], [8.945, 8.77, 8.801], [0.317, 4.312, 8.287], [2.798, 3.808, 8.733], [3.929, 1.855, 0.915], [2.128, 4.973, 0.21], [4.777, 3.894, 10.087], [9.025, 6.247, 7.713], [0.39, 6.735, 9.542], [5.26, 6.951, 7.473], [1.305, 5.291, 3.865], [3.583, 4.087, 2.021], [3.582, 9.335, 0.007], [3.775, 5.988, 3.819], [7.547, 2.662, 4.66], [5.595, 2.435, 6.821], [8.286, 3.852, 2.46], [3.891, 6.646, 9.46], [3.163, 7.413, 1.572], [1.94, 10.049, 5.841], [8.292, 0.714, 6.189], [5.096, 1.216, 9.258], [9.329, 5.42, 4.611], [2.692, 1.892, 3.833], [3.454, 7.702, 5.878], [1.419, 2.338, 10.12], [10.312, 2.829, 4.248], [5.694, 6.008, 1.561], [0.454, 8.671, 1.243], [9.864, 9.342, 6.499], [0.369, 6.042, 1.696], [7.454, 0.478, 8.718], [4.43, 0.497, 5.69], [5.998, 3.304, 1.827], [5.897, 9.084, 4.291], [2.065, 8.696, 3.623], [10.587, 1.768, 6.782], [7.725, 7.456, 5.725], [9.425, 1.628, 1.964], [4.435, 4.599, 6.349], [0.723, 7.136, 5.88], [6.336, 8.291, 9.503], [8.547, 6.241, 2.169], [0.873, 3.167, 1.995], [7.805, 10.532, 3.264], [1.795, 8.526, 8.091], [8.164, 6.021, 10.115], [9.41, 0.291, 10.543], [2.057, 3.782, 5.961], [2.5, 6.06, 7.593], [6.703, 9.342, 6.914], [8.549, 8.728, 1.061], [1.171, 0.52, 1.717], [6.081, 9.005, 1.297]], "Ti": [[10.242, 2.224, 0.256], [8.216, 6.607, 4.109], [5.911, 10.059, 2.738], [2.232, 10.339, 7.621], [5.143, 5.047, 3.145], [4.188, 2.316, 2.694], [5.806, 2.237, 10.511], [9.205, 2.311, 5.68], [0.892, 1.744, 3.182], [1.595, 5.361, 9.074], [1.112, 2.471, 8.201], [3.038, 3.342, 0.044], [3.578, 7.814, 7.751]], "Zr": [[7.443, 9.827, 10.356], [7.337, 4.85, 0.982], [2.369, 9.414, 1.558], [10.454, 7.672, 7.699], [3.62, 2.579, 5.818], [6.555, 3.973, 5.913], [9.756, 10.158, 1.943], [8.767, 4.355, 8.779], [0.468, 8.903, 4.794], [7.487, 2.028, 2.719], [2.403, 5.73, 5.505], [2.332, 5.73, 2.164], [7.207, 7.4, 7.808], [4.763, 7.771, 0.313], [3.737, 9.42, 4.786], [9.399, 0.293, 8.086], [5.679, 0.445, 7.48], [9.72, 7.148, 0.584], [7.857, 9.501, 5.201], [4.651, 5.05, 8.309], [10.134, 4.568, 2.883]]}}, "structure_relaxed_by_dft": {"cubic_cell_side_angstrom": 10.606, "positions_angstrom": {"O": [[9.575, 3.938, 0.266], [6.772, 0.881, 0.912], [9.688, 2.28, 8.988], [6.714, 5.01, 7.843], [4.874, 3.44, 4.208], [5.596, 1.245, 3.238], [0.828, 0.331, 8.607], [2.688, 1.603, 7.449], [10.542, 0.123, 3.893], [6.565, 5.469, 4.272], [4.058, 9.624, 7.8], [8.469, 3.562, 6.799], [9.238, 8.362, 3.902], [7.25, 3.365, 9.992], [3.989, 10.015, 2.808], [8.965, 8.778, 8.833], [0.313, 4.318, 8.317], [2.796, 3.802, 8.719], [3.925, 1.841, 0.913], [2.146, 4.965, 0.205], [4.774, 3.879, 10.075], [9.03, 6.253, 7.706], [0.403, 6.737, 9.535], [5.251, 6.944, 7.45], [1.286, 5.292, 3.858], [3.59, 4.071, 2.025], [3.588, 9.307, 0.012], [3.764, 5.98, 3.816], [7.543, 2.648, 4.66], [5.595, 2.449, 6.82], [8.251, 3.862, 2.495], [3.905, 6.627, 9.454], [3.166, 7.396, 1.577], [1.94, 10.047, 5.847], [8.272, 0.723, 6.212], [5.064, 1.215, 9.241], [9.302, 5.416, 4.598], [2.708, 1.906, 3.832], [3.435, 7.689, 5.877], [1.401, 2.362, 10.103], [10.302, 2.833, 4.232], [5.688, 5.987, 1.546], [0.457, 8.669, 1.264], [9.844, 9.342, 6.502], [0.366, 6.028, 1.664], [7.44, 0.48, 8.739], [4.42, 0.518, 5.687], [5.998, 3.274, 1.784], [5.887, 9.094, 4.325], [2.069, 8.676, 3.632], [10.577, 1.78, 6.775], [7.727, 7.457, 5.717], [9.436, 1.647, 1.973], [4.416, 4.597, 6.331], [0.726, 7.143, 5.888], [6.335, 8.273, 9.507], [8.54, 6.253, 2.164], [0.904, 3.181, 1.999], [7.804, 10.523, 3.272], [1.799, 8.53, 8.093], [8.172, 6.013, 10.106], [9.421, 0.311, 10.539], [2.033, 3.778, 5.989], [2.511, 6.058, 7.594], [6.716, 9.337, 6.931], [8.552, 8.74, 1.075], [1.183, 0.522, 1.743], [6.08, 8.993, 1.316]], "Ti": [[10.226, 2.214, 0.245], [8.203, 6.616, 4.091], [5.906, 10.046, 2.759], [2.237, 10.338, 7.628], [5.129, 5.048, 3.142], [4.199, 2.306, 2.684], [5.827, 2.224, 10.485], [9.202, 2.313, 5.671], [0.902, 1.762, 3.183], [1.606, 5.368, 9.072], [1.122, 2.482, 8.168], [3.042, 3.327, 0.039], [3.575, 7.797, 7.748]], "Zr": [[7.437, 9.804, 10.358], [7.345, 4.828, 0.975], [2.377, 9.399, 1.567], [10.446, 7.679, 7.706], [3.621, 2.583, 5.809], [6.555, 3.981, 5.883], [9.761, 10.162, 1.957], [8.759, 4.357, 8.752], [0.468, 8.905, 4.799], [7.488, 2.019, 2.715], [2.381, 5.726, 5.502], [2.322, 5.71, 2.159], [7.186, 7.379, 7.79], [4.781, 7.741, 0.328], [3.736, 9.412, 4.803], [9.391, 0.305, 8.105], [5.678, 0.454, 7.477], [9.718, 7.16, 0.568], [7.873, 9.508, 5.218], [4.651, 5.035, 8.294], [10.116, 4.57, 2.858]]}}, "run_times": ["melt and quench on the learned potential PET-MAD-S 1.6 (with VASP's single points, to correct its pressure), 4 runs (99 to 102 atoms): 5,286 to 8,574 s each on 4 vCPUs (AMD EPYC).", "r²SCAN+rVV10 relaxation in VASP, 6 runs (99 to 102 atoms): 542 to 1,895 s each on 16 vCPUs (AMD EPYC, Intel Xeon).", "r²SCAN response to a field in VASP, 4 runs (102 atoms): 1,405 to 2,156 s each on 16 vCPUs (AMD EPYC, Intel Xeon).", "r²SCAN+rVV10 force constants in VASP, 4 runs (102 atoms): 438 to 1,216 s each on 16 vCPUs (AMD EPYC, Intel Xeon).", "r²SCAN+rVV10 elastic constants in VASP, 6 runs (99 to 102 atoms): 821 to 1,682 s each on 16 vCPUs (AMD EPYC, Intel Xeon).", "HSE06 levels in VASP, 4 runs (102 atoms): 192 to 439 s each on 16 vCPUs (AMD EPYC, Intel Xeon).", "r²SCAN optical spectrum in VASP, 4 runs (102 atoms): 630 to 1,370 s each on 16 vCPUs (AMD EPYC).", "melt and quench on the learned potential PET-MAD-S 1.6, 2 runs (102 atoms): 7,143 to 7,665 s each on 4 vCPUs (AMD EPYC)."]}